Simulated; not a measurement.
{"formula": "Hf2Zr4In3N3", "space_group": "C2/c", "property": "plasma frequency and Fermi velocity", "method": {"name": "r²SCAN", "program": "The DFT code and BoltzTraP2 26.3.1", "known_error": "In our tests on 28 metals, its plasma frequencies missed the measured ones by 13% in the median and were mostly too high, most of all in the magnets Fe and FeSn, at 1.7 and 2.6 times the measured."}, "notes": ["BoltzTraP2 interpolated the bands from 8382 irreducible k-points. The sums over the Fermi surface are at 300 K, without spin–orbit coupling. The plasma frequency is Drude's, unscreened. All electrons are taken to have one mean free path λ, which isn't calculated. Correlations that make electrons heavier are left out."], "structure": {"cell": {"a": 9.818, "b": 5.668, "c": 15.217, "beta": 102.42}, "sites": [["Hf", "8f", 0.057, 0.0843, 0.9175], ["Zr", "8f", 0.1117, 0.419, 0.0849], ["Zr", "8f", 0.2206, 0.4155, 0.4151], ["In", "4e", 0, 0.5893, 0.25], ["In", "8f", 0.1635, 0.0807, 0.2493], ["N", "4c", 0.25, 0.25, 0], ["N", "8f", 0.081, 0.2434, 0.5]], "relaxed_in": "r²SCAN", "starting_structure": "a calculated one from the Open Quantum Materials Database"}, "values": {"plasma_frequency_eV": 3.42, "rms_fermi_velocity_1e5_m_per_s": 4.47, "resistivity_times_mean_free_path_1e-16_ohm_m2": 19.9, "lowest_plasma_frequency_eV": 3.29, "highest_plasma_frequency_eV": 3.49, "resistivity_times_mean_free_path_along_best_axis_1e-16_ohm_m2": 18.8, "resistivity_times_mean_free_path_along_worst_axis_1e-16_ohm_m2": 20.7}, "ground_state": {"method": "r²SCAN", "program": "dft", "energy_above_hull_meV_per_atom": 0, "magnetic_order": "none"}, "notes_on_the_results": {"notes": ["The plasma frequency is 3.49 eV along b, 3.48 at 3° from a and 3.29 at 3° from the normal to the ab plane, with a root mean square of 3.42. On their own k-mesh, these sums have 0.39 states per eV and atom at the Fermi level.", "The resistivity times λ is 18.8 × 10⁻¹⁶ Ω m² at 3° from the normal to the ab plane, 20.4 along b and 20.7 at 3° from a, with a harmonic mean of 19.9."]}, "run_times": {"this_property": ["r²SCAN single point with band energies, 19 runs (24 atoms, 120 k-points): from 29 s (bands at 57 k-points) to 6.6 min (bands at 1,198 k-points) on 16 vCPUs, summing to 65 min.", "BoltzTraP2, band interpolation and Boltzmann transport, 5 runs (24 atoms, 9 bands): from 3 s (57 irreducible k-points) to 60 s (2,913 irreducible k-points) on 4 vCPUs (AMD EPYC), summing to 79 s.", "BoltzTraP2, band interpolation and Boltzmann transport (24 atoms, 9 bands, 8,382 irreducible k-points): 3.3 min on 32 vCPUs (Intel Xeon).", "Together these used 19 vCPU-hours."]}}